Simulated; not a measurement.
{"formula": "CuScS2", "space_group": "P3m1", "property": "point defect", "of": {"defect": "interstitial H"}, "method": {"name": "HSE06 supercell at one k-point, with the atoms held where r²SCAN left them after a search in PBEsol, and corrected for its size", "program": "VASP 6.6.1, with our DFT code for the band gap and the permittivities, and pydefect 0.10.1 for the correction", "known_error": "Hydrogen's levels were 0.09 eV from measured ones on average in eight semiconductors."}, "notes": ["Charges from +1 to −1 were calculated, in a supercell of 48 atoms whose images lie 9.6 Å apart. There, at one mean-value k-point, away from Γ, VASP relaxed 13 defect structures with PBEsol, and then, with r²SCAN, the best at each charge that the defect held. A relaxation stops, often at its first step in the second functional, once it is predicted to gain under 4 meV more in the first or 8 meV in the second, and that gain is counted. One that runs out of steps may have up to 50 meV left. The size correction (after Kumagai and Oba) uses a static permittivity of 12 to 21 by axis.", "Only its likeliest places were calculated, so a lower one may have been missed. Only the nearest neighbours are listed, so longer bonds may be left out.", "The remaining notes are on the crystal's structure and ground state.", "r²SCAN puts Cu's and Ag's filled d levels too high, so such a compound's gap is typically 0.6 to 1.1 eV too narrow, and can close."], "structure": {"cell": {"a": 3.735, "c": 5.997}, "sites": [["Cu", "1a", 0, 0, 0], ["Sc", "1b", "1/3", "2/3", 0.3989], ["S", "1a", 0, 0, 0.6232], ["S", "1c", "2/3", "1/3", 0.1401]], "relaxed_in": "r²SCAN", "starting_structure": "a measured one from the Crystallography Open Database"}, "values": {"host_band_gap_eV": 1.89, "stable_charges": [1, -1], "transition_levels": [{"charges": "+1/-1", "above_valence_band_eV": 1.13, "below_conduction_band_eV": 0.76}]}, "ground_state": {"method": "r²SCAN", "program": "our DFT code", "energy_above_hull_meV_per_atom": 0, "magnetic_order": "none"}, "notes_on_the_results": {"notes": ["VASP then ran HSE06 on three of the defect's structures and on the perfect cell, with the atoms held. Those are the states that were stable in r²SCAN or might become so, and the hybrid hasn't tested any other charge. The valence-band top is the perfect cell's highest level, moved by r²SCAN's step from its k-point to the true top, and the gap of 1.9 eV is HSE06's by our DFT code.", "As the Fermi level rises through the gap, the defect's charge goes from +1 to −1. (+1/−1) lies 1.13 eV above the valence-band top and 0.76 eV below the conduction-band bottom. It takes more than one electron at once (negative U), and there the charge 0 lies 0.64 eV higher.", "Counting from the valence-band top, the study from r²SCAN's energies, in the same gap, has (+1/−1) at 1.14 eV.", "At a charge of +1, it has 1 S at 1.39 Å. At a charge of −1, it has 3 Sc at 2.00 Å."]}, "run_times": {"this_property": ["Our DFT code, r²SCAN single point (4 atoms, 144 k-points): 5 s on 4 vCPUs (AMD EPYC).", "Our DFT code, HSE06 single point with band energies (4 atoms, 243 k-points, bands at 2 k-points): 26 s on 16 vCPUs (AMD EPYC).", "Our DFT code, r²SCAN single point with band energies (4 atoms, 288 k-points, bands at 4 k-points): 6 s on 4 vCPUs (AMD EPYC).", "Our DFT code, r²SCAN DFPT Γ-point phonons, permittivity and Born charges with their ground state (4 atoms, 243 k-points, further k-points of its own for the field's response): 38 s on 4 vCPUs (AMD EPYC).", "pydefect, finite-size charge corrections, 18 runs: 2 to 3 s each on 4 vCPUs, summing to 44 s.", "Its runs, timed or not, include those on the perfect crystal, and the semilocal search for the defect's structures."]}}